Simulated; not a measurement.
{"formula": "RbAmCl6", "space_group": "C2/m", "property": "refractive index and optical absorption", "method": {"name": "r²SCAN+rVV10 by independent particles, moved to HSE06's gap, without excitons, local fields, phonons or spin–orbit coupling", "program": "dft", "known_error": "We have no test on magnets, and in our tests on 54 other crystals with direct gaps over 1.2 eV, it missed the refractive index measured below the gap by 3% on average."}, "notes": ["Spin–orbit coupling, which is left out, splits a partly filled f shell, and may change the gap and this spectrum markedly.", "The onsets share the error of HSE06's gap. We have no test on such magnets, and in our tests on four magnetic dioxides of actinides HSE06 missed the measured gap by 0.3 eV on average.", "The remaining notes are on the crystal's structure and ground state.", "Nearly all the compounds of Am from which the hull is built are copies of like elements' compounds, so a missing competing phase is likelier than usual.", "A partly filled 5f shell has several states in r²SCAN, and a calculation can end in one that is up to 0.1 eV per atom above the lowest, with another gap and another ranking of the magnetic orders. In our tests against measurement, r²SCAN bound trivalent americium too weakly, by about 0.8 eV for each Am atom, and tetravalent by 0.4. So it can make americium divalent where it really isn't.", "r²SCAN puts the filled 5f levels of americium too high and the empty ones too low, so the real gap may be much wider than r²SCAN's, as it was by 1.5 to 2 eV in our tests of three dioxides.", "r²SCAN+rVV10 can choose the wrong magnetic order, or give one to a crystal that really has none."], "caution": "Some of these results are doubtful; see the notes after them.", "values": {"refractive_index_at_long_wavelengths": 2.12, "electronic_permittivity": 4.5, "refractive_index_at_589_nm": 2.75, "refractive_index_at_589_nm_by_polarisation": {"at 36° from c": 2.56, "at 52° from a": 2.84, "along b": 2.86}, "birefringence_at_long_wavelengths": 0.09, "birefringence_at_589_nm": 0.303, "abbe_number": null, "onset_of_direct_absorption_at_1_per_μm_eV": 1.67, "onset_above_band_gap_eV": 0.38, "onset_of_direct_absorption_at_10_per_μm_eV": 2.09, "direct_absorption_at_589_nm_per_μm": 12, "efficiency_of_an_ideal_solar_cell_0.5_μm_thick_by_direct_absorption_percent": 21.1}, "structure": {"cell": {"a": 8.111, "b": 9.737, "c": 6.283, "beta": 105.98}, "sites": [["Rb", "2a", 0, 0, 0], ["Am", "2d", 0, 0.5, 0.5], ["Cl", "4i", 0.2124, 0, 0.5792], ["Cl", "8j", 0.1101, 0.3191, 0.7901]], "relaxed_in": "r²SCAN+rVV10", "starting_structure": "a guess, made by putting other elements into another crystal's structure, with its cell estimated from like compounds, by learned potentials and a fit to DFT's volumes"}, "ground_state": {"method": "r²SCAN+rVV10", "program": "dft", "energy_above_hull_meV_per_atom": 94, "magnetic_order": "antiferromagnetic"}, "notes_on_the_results": {"notes": ["Every transition is moved up by 0.83 eV, which makes the least direct gap 1.46 eV, as in HSE06. The band gap in HSE06 is 1.29 eV, and without phonons nothing is absorbed between the two.", "The transition across r²SCAN+rVV10's least direct gap is forbidden or nearly so: its Kane energy 2|p|²/m is under 0.01 eV. The first transition at that point whose mean Kane energy is 1 eV or more lies 2.93 eV higher.", "Some polarisation reaches 1 per μm at 1.63 eV, and at 1.88 eV all of them do, a spread of 0.25 eV. The first polarisation lies at 29° from c and the last at 37° from c, 66° apart.", "Up to 8 eV, the mean ε₂, smoothed by 0.1 eV, has 5 peaks, of which the lowest in energy and the most prominent are 3.3 at 2.2 eV, 4.8 at 2.9 eV, 3.3 at 4.4 eV and 3.7 at 7.0 eV.", "Light of 589 nm lies above the direct gap, so the index there is the real part of a complex one, which we haven't tested and which can change fast with the wavelength. The mean index doesn't rise from 656 nm to 486, where it is 2.66 and 2.20, so it has no Abbe number.", "Sunlight (AM1.5G) offers 36.1 mA/cm² above the band gap of 1.29 eV, of which a film 500 nm thick on a mirror, with no reflection at its front, absorbs 23.4 by direct transitions. With only the radiative loss of a perfect absorber with that gap, a film's efficiency would be 21.1%. That is as uncertain as the absorption near the edge.", "The shift exceeds the gap that it corrects, so the strength of the absorption near the edge is uncertain. Where that absorption is strong, the index is uncertain too, even at long wavelengths. In a magnet one shift for all transitions is crude, and those within an ion's own shell, which colour many such crystals, are missing. With Am, spin–orbit coupling could lower the edge by anything from almost nothing to about 1.2 eV, and no value from this spectrum is corrected for that. If p, d or f levels of Am form a band edge, spin–orbit coupling mixes them, which can brighten a weak or forbidden transition, though not one that parity forbids, and can shrink the spread between polarisations. r²SCAN+rVV10 misplaces the f levels of Am, so the transitions from or to them are unreliable.", "The remaining notes are on the crystal's structure and ground state.", "The crystal's structure is within 0.1 Å of space group R-3m.", "The ground state's moments on americium are the spins alone, without the orbital moments that spin–orbit coupling brings. The real moments on americium, and their order, may be quite different, or they may vanish."]}, "run_times": {"this_property": ["HSE06 single point with band energies (16 atoms, 20 k-points, bands at 9 k-points, spin-polarised): 15 min on 16 vCPUs (Intel Xeon).", "HSE06 single point with band energies (16 atoms, 20 k-points, bands at 9 k-points, spin-polarised): 6.8 min on 32 vCPUs (Intel Xeon).", "PBEsol+U single point, 4 runs (16 atoms, 6 k-points, spin-polarised): 32 s to 2.6 min each on 4 vCPUs (Intel Xeon), summing to 4.4 min.", "PBEsol+U search for the lowest filling of the orbitals (16 atoms, 6 k-points, spin-polarised, light settings): 2.3 min on 4 vCPUs (Intel Xeon).", "r²SCAN+rVV10 single point with independent-particle optics, 2 runs (16 atoms, 96 k-points, spin-polarised): 84 s (1 k-point for the optics, 50 empty bands) and 14 min (108 empty bands, k·p interpolation between the k-points) on 16 vCPUs (Intel Xeon).", "Together these used 12 vCPU-hours."]}}